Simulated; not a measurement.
{"formula": "BaSrCu2S2F2", "space_group": "P4mm", "property": "Raman spectrum", "method": {"name": "harmonic modes at Γ, from force constants, Born charges and Raman tensors by perturbation theory in r²SCAN, with Placzek's formula for a powder's areas at 532 nm and 300 K, off resonance", "program": "The DFT code, with our own scripts for the modes, their symmetries and their areas", "known_error": "In our tests on 40 insulators, half of 110 measured Raman lines were met within 1.4%, and nine in ten within 7%; the line of largest area was the one that is measured strongest in 8 of 10 crystals (whose spectra we took from memory), and no efficiency was set against a measured one."}, "notes": ["Strongest means of largest area. Widths aren't calculated, and a narrow line may stand taller.", "Only a few kinds of bond are examined in naming a mode's motion, so it may also stretch others.", "Copper's filled 3d levels lie too high in r²SCAN, which often makes the gap far too narrow, so the electrons' response may be several times too large.", "Stability away from Γ wasn't calculated.", "The remaining notes are on the crystal's structure and ground state.", "r²SCAN puts Cu's and Ag's filled d levels too high, so such a compound's gap is typically 0.6 to 1.1 eV too narrow, and can close."], "caution": "Some of these results are doubtful; see the notes after them.", "values": {"lines_allowed_by_symmetry": 14, "strongest_line_cm-1": 94, "strongest_line_percent_of_area": 37, "strongest_line_efficiency_1e-9_per_cm_per_sr": 650, "total_efficiency_1e-9_per_cm_per_sr": 1700, "lines": [{"frequency_cm-1": 58, "symmetry": "E", "area_percent_of_strongest": 72, "kinetic_energy_and_motion": "Cu 85%"}, {"frequency_cm-1": 68, "symmetry": "E", "area_percent_of_strongest": 1, "kinetic_energy_and_motion": "Cu 65%, Ba 19%"}, {"frequency_cm-1": 94, "symmetry": "B1", "area_percent_of_strongest": 100, "kinetic_energy_and_motion": "Cu 100%"}, {"frequency_cm-1": 96, "symmetry": "E", "area_percent_of_strongest": 3, "kinetic_energy_and_motion": "Sr 54%, Ba 38%"}, {"frequency_cm-1": 109, "symmetry": "A1", "area_percent_of_strongest": 2, "kinetic_energy_and_motion": "Cu 55%, Ba 26%"}, {"frequency_cm-1": 152, "symmetry": "E", "area_percent_of_strongest": "<1", "kinetic_energy_and_motion": "S 85%; stretches Cu–S"}, {"frequency_cm-1": 159, "symmetry": "A1", "area_percent_of_strongest": 2, "kinetic_energy_and_motion": "S 68%, Cu 16%; stretches Cu–S"}, {"frequency_cm-1": 168, "symmetry": "A1", "area_percent_of_strongest": 4, "kinetic_energy_and_motion": "Sr 61%, Ba 31%"}, {"frequency_cm-1": 224, "symmetry": "E", "area_percent_of_strongest": 1, "kinetic_energy_and_motion": "F 76%; stretches Sr–F"}, {"frequency_cm-1": 226, "symmetry": "B1", "area_percent_of_strongest": 22, "kinetic_energy_and_motion": "F 100%; stretches Sr–F"}, {"frequency_cm-1": 228, "symmetry": "E", "area_percent_of_strongest": 5, "kinetic_energy_and_motion": "S 78%; stretches Cu–S"}, {"frequency_cm-1": 274, "symmetry": "A1", "area_percent_of_strongest": 51, "kinetic_energy_and_motion": "S 95%; stretches Cu–S"}, {"frequency_cm-1": 304, "symmetry": "E", "area_percent_of_strongest": 3, "kinetic_energy_and_motion": "F 97%; stretches Sr–F"}, {"frequency_cm-1": 310, "symmetry": "A1", "area_percent_of_strongest": 2, "kinetic_energy_and_motion": "F 81%; stretches Sr–F"}], "optical_modes_by_where_symmetry_allows_them": {"Raman": "2B1", "Raman and infrared": "5A1 + 7E"}, "mean_electronic_permittivity": 5.01}, "structure": {"cell": {"a": 4.012, "c": 8.879}, "sites": [["Ba", "1a", 0, 0, 0], ["Sr", "1b", 0.5, 0.5, 0.3485], ["Cu", "2c", 0.5, 0, 0.6664], ["S", "1a", 0, 0, 0.5169], ["S", "1b", 0.5, 0.5, 0.8195], ["F", "2c", 0.5, 0, 0.1887]], "relaxed_in": "r²SCAN", "starting_structure": "a calculated one from the Open Quantum Materials Database"}, "ground_state": {"method": "r²SCAN", "program": "dft", "energy_above_hull_meV_per_atom": 8, "magnetic_order": "none"}, "notes_on_the_results": {"notes": ["The line at 58 cm⁻¹ is 72% as strong as the strongest, so the calculation's error could make them change places.", "In the vibration at 94 cm⁻¹, with the largest move of an atom taken as 0.1 Å, the first-order changes of length include −0.06 to +0.06 Å for Cu–S (2.41 to 2.42 Å long).", "For the three strongest lines, the sites with at least 15% of the kinetic energy are: Cu (100%) in the B1 line at 94 cm⁻¹; Cu (85%) in the E line at 58 cm⁻¹; S2 (48%) and S1 (47%) in the A1 line at 274 cm⁻¹. An element's sites are numbered in the structure's order.", "With a least direct gap of only 2.02 eV in r²SCAN, the Raman strengths are rough, and in our test a gap of 1.2 eV gave ZnO the wrong strongest line. They grow fast as a gap narrows, so any error in the gap shows in them, and a laser of 2.33 eV that is near the real gap, or above it, gives other strengths, by resonance.", "Polar modes are given at their transverse frequencies, with only the Raman area that is scattered within about 15 cm⁻¹ of those. Their longitudinal and oblique waves scatter at other frequencies, up to 387 cm⁻¹, and are left out of the lines, the total and the shares."]}, "run_times": {"this_property": ["r²SCAN DFPT Γ-point phonons, permittivity and Born charges with their ground state (8 atoms, 100 k-points, further k-points of its own for the field's response): 37 s on 16 vCPUs (Intel Xeon).", "r²SCAN DFPT Raman tensors and χ⁽²⁾ with their ground state (8 atoms, 108 k-points, 500-point k-mesh for the density and further k-points of its own for the field's response): 96 s on 16 vCPUs (Intel Xeon).", "Together these used 35 vCPU-minutes."]}}